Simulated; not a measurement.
{"material": "amorphous In₈₀W₂₀ oxide", "nominal_atomic_percent": {"In": 28.57, "O": 64.29, "W": 7.14}, "how_its_cells_were_made": "The learned potential PET-MAD-S 1.6 cooled 6 melts of about 98 atoms (starting temperature 3100 to 3600 K) at 69 to 210 K/ps, with its pressure corrected to DFT's, to 45% of their starting temperature, and then to 300 K in a few ps. VASP, in r²SCAN+rVV10 without spin, then relaxed each glass's atoms and volume at 0 K. Springs kept the hot anions from pairing. So fast a quench leaves more disorder than a real glass has, and the composition may really crystallise or unmix.", "cell": "Number 1 of 6. One cell's values scatter about the glass's.", "atoms_in_the_cell": {"In": 28, "O": 63, "W": 7}, "structure": {"method": "A learned potential's quench, last relaxed in r²SCAN+rVV10 by our DFT code.", "cubic_cell_side_angstrom": 10.932, "positions_angstrom": {"In": [[5.29, 2.93, 3.82], [9.26, 2.33, 1.39], [7.55, 2.59, 9.81], [7.69, 0.38, 5.9], [6.11, 8.42, 5.85], [0.12, 6.56, 3.63], [3.77, 5.76, 6.29], [9.89, 8.75, 6.35], [4.12, 2.68, 0.09], [0.61, 8.39, 10.13], [2.51, 8.61, 1.8], [5.04, 8.35, 10.9], [10.1, 5.12, 10.43], [10.05, 2.85, 7.41], [4.13, 0.44, 5.85], [2.98, 3.01, 7.74], [0.77, 10.91, 7.61], [0.68, 6.2, 7.58], [6.44, 3.13, 6.75], [1.99, 8.92, 5.04], [3.17, 1.01, 2.91], [3.03, 5.86, 10.1], [9.08, 10.82, 9.63], [1.5, 3.19, 5.01], [9.97, 10.27, 3.27], [3.13, 8.54, 7.92], [1.1, 0.31, 0.6], [6.77, 5.34, 0.11]], "O": [[4.64, 4.06, 6.96], [1.95, 4.62, 6.5], [8.41, 2.39, 6.13], [8.48, 5.22, 6.18], [9.29, 5.4, 3.65], [5.89, 3.52, 10.61], [5.93, 1.53, 5.38], [8.24, 6.17, 9.71], [5.01, 0.9, 10.29], [8.5, 3.99, 0.29], [10.15, 6.57, 1.15], [2.62, 5.01, 1.1], [6.41, 6.99, 4.28], [7.04, 10.17, 9.3], [0.42, 10.67, 9.69], [5.94, 9.65, 3.88], [10.41, 3.59, 5.34], [9.37, 8.73, 10.48], [3.06, 3.82, 9.59], [5.73, 1.18, 2.58], [2.94, 10.6, 1.35], [7.43, 7.22, 1.17], [8.12, 0.27, 3.74], [5.12, 6.41, 10.33], [4.0, 7.84, 5.98], [2.51, 10.16, 6.73], [2.89, 6.5, 8.08], [9.62, 10.6, 7.48], [6.04, 5.02, 2.17], [0.53, 9.15, 1.17], [4.11, 5.32, 4.18], [10.17, 4.74, 8.27], [6.66, 6.92, 7.37], [9.51, 1.97, 9.19], [7.41, 4.23, 8.29], [5.84, 9.76, 1.17], [1.24, 4.72, 3.38], [1.12, 2.01, 7.07], [6.72, 1.48, 8.13], [1.4, 2.23, 3.14], [4.52, 9.41, 9.14], [2.07, 2.2, 0.62], [8.32, 9.7, 1.8], [4.47, 7.5, 2.14], [8.6, 2.85, 3.26], [0.45, 7.24, 5.68], [1.91, 7.62, 3.44], [3.83, 2.97, 2.24], [4.05, 1.17, 7.87], [9.49, 7.2, 7.69], [8.06, 1.04, 0.28], [10.51, 0.78, 1.89], [2.82, 7.97, 10.74], [3.43, 2.25, 4.89], [6.77, 4.08, 4.73], [9.73, 8.15, 3.07], [3.3, 10.34, 4.18], [0.81, 6.28, 9.8], [5.64, 10.23, 6.87], [0.06, 3.77, 1.03], [8.0, 9.25, 5.72], [0.96, 8.55, 8.06], [0.13, 10.02, 5.03]], "W": [[8.11, 5.97, 7.84], [8.73, 4.01, 4.61], [9.02, 8.01, 1.23], [6.67, 10.55, 2.58], [1.67, 3.69, 1.86], [5.54, 0.1, 8.78], [5.26, 6.26, 3.17]]}}, "density": {"method": "The volume that VASP's r²SCAN+rVV10 gave after the learned potential's quench.", "known_error": "It was 4% from the measured density (root mean square) in 45 oxide glasses and dense films.", "g_per_cm3": 7.0}, "thermal_conductivity": {"method": "Calculated by the harmonic theory of Allen and Feldman, in r²SCAN+rVV10 without spin, by our plane-wave PAW DFT code. That relaxed the cell's atoms again at its volume, to 0.003 eV/Å, and found its force constants by perturbation theory, at 500 eV and Γ. They were interpolated to 4×4×4 wavevectors, with the long-ranged forces of the Born charges. A mode's diffusivity sums its couplings to the others by the heat flux, and we gave that sum's delta function a Gaussian's standard deviation of 1 meV, which is four spacings of the lower half of the modes. The modes have Bose–Einstein statistics, and the structure is frozen at every temperature. Anharmonicity, the long free paths of sound waves, any electrons' heat and a film's interfaces are left out.", "known_error": "It usually reads low, and it failed its check on films. For about 55 bulk oxide glasses at room temperature, it gave a median 0.8 of the measured value, and 0.65 to 1.1 for eight in ten. About a quarter of those were measured as diffusivities, which we multiplied by our own heat capacities. For 19 oxide and nitride films the median was 0.8 too, but that range was 0.5 to 1.6, and it predicted the changes between one laboratory's films no better than assuming none. In–Zn and In–Ga–Zn oxides read 0.45 to 0.75, and no oxide of Hf or Zr could be checked. Other temperatures are nearly unchecked, and the cold values can be much lower still, as Si₃N₄'s was at 100 K.", "at_300_k_w_per_m_k": 0.687, "along_x_y_and_z_at_300_k_w_per_m_k": [0.686, 0.723, 0.652], "by_temperature_w_per_m_k": {"100 K": 0.388, "150 K": 0.507, "200 K": 0.59, "250 K": 0.647, "300 K": 0.687, "400 K": 0.736, "500 K": 0.762, "600 K": 0.779}}, "dielectric_response": {"method": "Perturbation theory in r²SCAN+rVV10 by our DFT code, on a shifted 2×2×2 mesh, with the ions' part from the harmonic modes at Γ. One soft mode can dominate that part in a cell.", "known_error": "These weren't themselves checked against measurements. In 356 oxide cells both constants were a median 2% above those of a method in VASP, whose static constant erred by about 25% against measured oxides. That one was 1.6 to 1.8 times too high for five of nine films with much La or Zr, and only 0.4 to 0.6 of the four highest measured constants, those of Nb₂O₅, SrTa₂O₆, LaLuO₃ and a bismuth borate.", "electronic_dielectric_constant": 4.43, "static_dielectric_constant": 15.9, "mean_born_charges_e": {"In": 3.4, "O": -2.19, "W": 6.08}}, "notes_on_the_results": {"remarks": ["1 of the 6 melts showed Bragg peaks at first, and ended amorphous only when cooled again, faster."]}, "run_times": ["r²SCAN+rVV10 relaxation, perturbation theory with a field and Allen–Feldman sums in our DFT code (98 atoms): 643 s on 16 vCPUs (AMD EPYC)."]}